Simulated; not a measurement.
{"formula": "Co3Pt13", "space_group": "Amm2", "property": "Bader charges", "method": {"name": "r²SCAN, with Bader's analysis of the density", "program": "our DFT code", "known_error": "In our tests on over 100 crystals, our DFT code's and VASP's mean charges of an element differed by 0.01 e in the median, and by about 0.3 e at most, in perchlorates, where our DFT code's match a calculation with all the electrons."}, "notes": ["Sites are numbered by element in the order of the structure's list, and are given only where an element's atoms differ by 0.05 e or more.", "A Bader charge is not an oxidation state: in a salt it's usually smaller, and in an alloy it also counts how the atoms share the space.", "Our own script averages the atoms' charges, and gives any maximum of the density on a bond between two like atoms of a non-metal or metalloid to those atoms.", "Electrons between the atoms, as in an electride, count as an atom's unless the density has a maximum there.", "The values leave out spin–orbit coupling.", "The remaining notes are on the crystal's structure and ground state.", "r²SCAN puts the magnetic metals Cr, Fe and Co too low in energy beside many of their compounds, so one that has been made can seem unstable, most of all where that element is among its competing phases.", "r²SCAN can give a metal moments that are too large, or that the real one lacks, and can choose the wrong order."], "structure": {"cell": {"a": 5.499, "b": 9.097, "c": 9.465}, "sites": [["Co", "2a", 0, 0, 0], ["Co", "4c", 0.2526, 0, 0.2391], ["Pt", "2a", 0, 0, 0.4849], ["Pt", "2b", 0.5, 0, -0.0022], ["Pt", "2b", 0.5, 0, 0.4833], ["Pt", "4c", 0.2488, 0, 0.744], ["Pt", "4d", 0, 0.2434, 0.321], ["Pt", "4e", 0.5, 0.2425, 0.3192], ["Pt", "8f", 0.2472, 0.2407, 0.0712]], "relaxed_in": "r²SCAN", "starting_structure": "a calculated one from the Alexandria database"}, "values": {"mean_charges_e": {"Co": 0.69, "Pt": -0.16}, "charges_of_unlike_sites_e": {"Pt1": -0.15, "Pt2": -0.26, "Pt3": -0.15, "Pt4": -0.11, "Pt5": -0.18, "Pt6": -0.14, "Pt7": -0.16}, "mean_basin_volumes_Å3": {"Co": 10.2, "Pt": 15.9}}, "ground_state": {"method": "r²SCAN", "program": "our DFT code", "energy_above_hull_meV_per_atom": 88, "magnetic_order": "ferromagnetic"}, "run_times": {"this_property": ["Our DFT code, r²SCAN single point with Bader charges, with its SCF unconverged (16 atoms, 360 k-points, spin-polarised): 7.5 min on 16 vCPUs (AMD EPYC).", "Our DFT code, r²SCAN single point with Bader charges (16 atoms, 360 k-points, spin-polarised): 6.2 min on 32 vCPUs (AMD EPYC).", "Together these used 5.3 vCPU-hours."]}}